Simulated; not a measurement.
{"formula": "Sc3Mg2Ga4", "space_group": "C2/m", "property": "Bader charges", "method": {"name": "r²SCAN, with Bader's analysis of the density", "program": "our DFT code", "known_error": "In our tests on over 100 crystals, our DFT code's and VASP's mean charges of an element differed by 0.01 e in the median, and by about 0.3 e at most, in perchlorates, where our DFT code's match a calculation with all the electrons."}, "notes": ["Sites are numbered by element in the order of the structure's list, and are given only where an element's atoms differ by 0.05 e or more.", "A Bader charge is not an oxidation state: in a salt it's usually smaller, and in an alloy it also counts how the atoms share the space.", "Our own script averages the atoms' charges, and gives any maximum of the density on a bond between two like atoms of a non-metal or metalloid to those atoms.", "Electrons between the atoms, as in an electride, count as an atom's unless the density has a maximum there."], "values": {"mean_charges_e": {"Sc": 1.31, "Mg": 1.45, "Ga": -1.7}, "charges_of_unlike_sites_e": {"Ga1": -2.01, "Ga2": -1.4}, "mean_basin_volumes_Å3": {"Sc": 13.5, "Mg": 6.8, "Ga": 29.1}}, "structure": {"cell": {"a": 10.302, "b": 4.447, "c": 8.456, "beta": 118.5}, "sites": [["Sc", "2a", 0, 0, 0], ["Sc", "4i", 0.345, 0, 0.3244], ["Mg", "4i", 0.3678, 0, 0.7004], ["Ga", "4i", 0.0513, 0, 0.3883], ["Ga", "4i", 0.2801, 0, 0.9462]], "relaxed_in": "r²SCAN", "starting_structure": "a calculated one from the Alexandria database"}, "ground_state": {"method": "r²SCAN", "program": "our DFT code", "energy_above_hull_meV_per_atom": 72, "magnetic_order": "none"}, "run_times": {"this_property": ["Our DFT code, r²SCAN single point with Bader charges (9 atoms, 540 k-points): 23 s on 16 vCPUs (Intel Xeon)."]}}